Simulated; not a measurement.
{"formula": "Rh4B3", "space_group": "R-3m", "property": "electric field gradients and quadrupole couplings", "method": {"name": "r²SCAN", "program": "dft", "known_error": "In our tests on 74 crystals, 83 quadrupole couplings of various elements lay typically 10% from the measured ones, and within 25% four times in five, though small ones can be far off."}, "notes": ["The gradients are for atoms at rest. Vzz is the tensor's principal value of largest size. A coupling is the size of eQVzz/h, for the isotope's tabulated quadrupole moment Q (Stone, IAEA, INDC(NDS)-0833, 2021). A site's number counts its element's sites in the structure's order."], "caution": "Some of these results are doubtful; see the notes after them.", "structure": {"cell": {"a": 3.326, "c": 23.932}, "sites": [["Rh", "6c", 0, 0, 0.2063], ["Rh", "6c", 0, 0, 0.3762], ["B", "3a", 0, 0, 0], ["B", "6c", 0, 0, 0.094]], "relaxed_in": "r²SCAN", "starting_structure": "a calculated one from the Open Quantum Materials Database"}, "values": {"sites": {"Rh1": {"Vzz_1e21_V_per_m2": -7.43, "asymmetry": 0.0}, "Rh2": {"Vzz_1e21_V_per_m2": -9.28, "asymmetry": 0.0}, "B1": {"Vzz_1e21_V_per_m2": 1.19, "asymmetry": 0.0, "Vzz_axis": "along c (towards a neighbouring B)", "isotope": "11B", "quadrupole_coupling_size_MHz": 1.17, "highest_NQR_line_MHz": 0.583}, "B2": {"Vzz_1e21_V_per_m2": 1.05, "asymmetry": 0.0, "Vzz_axis": "along c (towards a neighbouring B)", "isotope": "11B", "quadrupole_coupling_size_MHz": 1.03, "highest_NQR_line_MHz": 0.517}}}, "ground_state": {"method": "r²SCAN", "program": "dft", "energy_above_hull_meV_per_atom": 0, "magnetic_order": "none"}, "notes_on_the_results": {"notes": ["By Löwdin's projections, B1's p orbital along the axis of Vzz holds 0.68 electrons, and the two across it 0.88 each on average; B2's p orbital along the axis of Vzz holds 0.74 electrons, and the two across it 0.87 each on average. These counts move charge from anions to cations, so they compare only between sites with like neighbours, and to about 0.03 electron. In our tests such counts followed large changes of a gradient, but not always those of about 10%.", "At Rh1 and Rh2, a coarser mesh of k-points may change the gradient by up to a quarter, or by 0.04 × 10²¹ V/m² where it is small."]}, "run_times": {"this_property": ["r²SCAN single point with electric field gradients (7 atoms, 6,272 k-points): 13 s on 16 vCPUs (AMD EPYC).", "r²SCAN single point with electric field gradients (7 atoms, 2,700 k-points): 20 s on 4 vCPUs (AMD EPYC).", "r²SCAN single point (7 atoms, 1,350 k-points): 17 s on 4 vCPUs (AMD EPYC).", "Together these used 5.9 vCPU-minutes."]}}